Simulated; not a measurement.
{"material": "amorphous SiO₂/largely crystalline HfO₂ with an oxide layer of 50% Al and 50% Ge", "family": "dipole layers between amorphous silica and largely crystalline hafnia", "design": {"dopant": "Ge", "codopant": "Al", "share": 50}, "added_cations_1e14_per_cm2": {"Al": 3.63, "Ge": 3.63}, "method": "Learned potentials made this structure. NEP89 quenched the two films, and PET-MAD relaxed them, and then, with every mass set to 25 u, melted the middle of the stack at 5000 K, held it at 3200 K for 4.5 ps, cooled it to 1400 K in 9 ps and then to 100 K, and relaxed it. r²SCAN at 500 eV (PAW, Γ point, dipole correction) then relaxed it for up to 12 steps, towards 0.12 eV/Å. Atoms tagged 0 stayed where the potentials put them, and those tagged 2 moved as one body. The undoped stacks' and crystalline oxides' values were calculated beforehand in the DFT code, with the same PAW files. A threshold shift is the vacuum step of a blank, which is the same stack with a layer of HfO₂, less this stack's.", "check_against_measurements": "This method missed its check: for six elements, differences between mean shifts were 0.32 V off, where 0.25 was allowed and predicting no change gives 0.44. That supports a large change's direction, and not its size. The other quantities are unchecked. Measured with Al alone, in other stacks: +40 mV for each 10¹⁴/cm² (Suarez-Segovia et al., IEEE Electron Device Letters), and +0.12 V for 0.56 nm of its oxide (Zheng et al., IEEE Transactions on Electron Devices, 2022). No measured shift was compared for Ge.", "limits": "There is no silicon channel, gate metal or fixed charge, and the layer was put at the interface by hand. The potentials have no explicit long-range electrostatics. PET-MAD's energies favour large dipoles more than r²SCAN's do, so it probably exaggerates differences between layers. The slab's free faces can set its gap. The melt's height is fixed by an assumed volume for each oxide, which the added thickness mostly repeats.", "note": "This is one small glass. Its step scatters from glass to glass by 0.6 to 1.2 V, depending on the layer, so only the mean of many is a prediction. A state's shares are as the DFT code divides it among the atoms, and another division would give other shares.", "zero_of_the_shifts": "The blank only adds HfO₂ to HfO₂, which should shift nothing, yet its vacuum step lies 0.26 ± 0.05 V from that of the stack with no layer, for an unknown cause. So the zero of these shifts is unsure by about that much, and those from the blank were mostly more negative than the measured ones.", "threshold_shift_of_all_cells_V": {"mean": 0.237, "standard_error": 0.084, "cells": 124, "mean_from_the_stack_with_no_layer": 0.502}, "r2SCAN": {"vacuum_step_hafnia_less_silica_eV": -1.643, "slab_gap_eV": 4.083, "highest_filled_state_shares": {"O": 0.96, "Si": 0.0, "Hf": 0.04, "Ge": 0.0, "Al": 0.0}, "lowest_empty_state_shares": {"O": 0.58, "Si": 0.01, "Hf": 0.17, "Ge": 0.19, "Al": 0.05}, "threshold_shift_V": -0.017, "largest_force_left_eV_per_angstrom": 0.092, "dopants": {"Al": {"effective_coordination_number": 3.94, "oxygen_bond_angstrom": 1.769, "share_of_its_oxygens_on_Si": 0.06, "share_of_its_oxygens_on_Hf": 0.75}, "Ge": {"effective_coordination_number": 3.92, "oxygen_bond_angstrom": 1.759, "share_of_its_oxygens_on_Si": 0.07, "share_of_its_oxygens_on_Hf": 0.67}}, "Si_O_Si_bridges": 45, "oxygens_on_one_Si": 6, "O_O_bonds": 0}, "structure_from_the_learned_potentials": {"cell_angstrom": [10.5, 10.5, 29.0], "elements": "O O O O O O Si O O O O Si O Si O O O O O O Si Si O O O Si O O Si Si O O Si O O O Si Si O O O Si O Si O Si O O O O O Si Si Si O O Si Si O Si O Si O Si O O O Si O O O Si O Hf Hf O O Hf O Hf Hf O O Hf O O Hf O O O O O Hf Hf Hf O O O O O O Hf O Hf O O O Hf O Hf O Hf Hf Hf O O Hf O O O O O O Hf O O O O O O O O Hf O O O Hf Hf O O Hf Hf O O O Ge O O O Al O O O Ge O O Al O O Al O O O Al Ge Ge", "tags": "0111001010010010101010111001010000101100101101000110011100100100110111011222112211222222211111112221222212221112211111212111122211211221212221111111111111111111111111", "positions_angstrom": [[5.513, 0.102, 5.623], [9.593, 0.626, 9.861], [0.053, 6.443, 12.249], [6.271, 6.91, 10.337], [1.048, 9.253, 6.386], [4.401, 6.578, 8.511], [4.328, 3.269, 9.691], [0.268, 1.223, 5.581], [7.55, 1.181, 14.539], [9.171, 1.807, 7.568], [7.974, 6.078, 5.453], [5.627, 3.927, 12.121], [6.774, 4.021, 6.432], [9.333, 6.546, 8.195], [10.006, 8.761, 10.959], [2.059, 8.61, 8.7], [2.264, 10.088, 10.853], [5.366, 3.629, 8.513], [9.385, 6.535, 9.808], [2.837, 3.448, 9.073], [5.177, 7.648, 9.43], [8.251, 4.642, 6.232], [4.663, 4.335, 10.871], [8.141, 7.264, 12.091], [4.657, 3.781, 13.402], [6.03, 10.327, 8.637], [4.247, 4.987, 6.469], [6.453, 0.299, 10.115], [10.263, 1.562, 8.72], [2.569, 8.618, 10.253], [8.074, 7.434, 7.64], [4.642, 2.486, 6.214], [9.298, 1.867, 5.948], [9.106, 3.44, 5.51], [7.306, 9.027, 14.518], [2.879, 0.58, 6.122], [5.68, 1.152, 11.281], [1.558, 5.966, 11.83], [4.71, 0.629, 8.096], [7.489, 8.835, 5.527], [2.498, 0.729, 13.286], [4.408, 0.924, 6.506], [2.133, 7.319, 11.132], [1.829, 0.805, 11.829], [7.22, 0.104, 7.583], [3.442, 4.578, 14.119], [5.75, 8.758, 8.4], [9.016, 5.047, 7.621], [2.831, 7.26, 6.566], [1.886, 2.291, 11.222], [5.264, 0.146, 12.468], [1.318, 0.357, 6.502], [1.547, 7.996, 7.292], [1.563, 3.396, 10.083], [2.385, 5.232, 13.029], [1.368, 4.859, 10.68], [7.268, 7.373, 6.207], [4.265, 6.544, 6.889], [5.58, 7.57, 12.79], [5.257, 3.793, 6.901], [1.049, 0.831, 8.039], [6.633, 6.726, 11.911], [5.643, 7.14, 6.247], [7.098, 10.354, 5.971], [4.442, 1.82, 10.438], [4.181, 8.514, 10.351], [0.276, 7.023, 7.575], [9.599, 10.314, 11.258], [6.652, 5.156, 12.329], [0.215, 2.982, 9.323], [8.124, 0.929, 5.31], [9.524, 7.244, 11.264], [6.618, 3.29, 16.273], [0.352, 1.973, 23.26], [0.353, 7.228, 23.258], [5.605, 3.126, 23.681], [4.388, 4.912, 17.831], [3.135, 7.357, 15.778], [9.107, 8.378, 23.683], [9.104, 9.813, 22.154], [2.031, 9.115, 18.225], [7.444, 8.678, 17.388], [2.098, 8.376, 23.684], [7.352, 7.23, 23.263], [7.352, 0.724, 21.673], [3.852, 0.724, 21.671], [2.103, 4.562, 22.161], [5.603, 8.378, 23.69], [9.103, 5.936, 23.632], [5.42, 2.137, 19.774], [4.319, 0.763, 15.457], [2.294, 10.116, 19.968], [4.949, 9.143, 13.701], [1.492, 10.088, 14.591], [7.14, 0.856, 19.611], [0.09, 5.32, 17.799], [7.356, 3.45, 21.867], [3.853, 5.975, 21.676], [0.356, 5.967, 21.679], [5.573, 10.123, 20.009], [0.354, 3.441, 21.869], [3.852, 7.226, 23.263], [5.6, 0.686, 23.628], [2.102, 9.811, 22.153], [7.318, 5.084, 17.932], [0.353, 8.691, 21.86], [2.106, 5.934, 23.633], [5.604, 4.567, 22.157], [9.104, 1.894, 16.728], [3.962, 0.764, 19.546], [8.868, 7.23, 19.557], [5.602, 9.814, 22.159], [9.107, 4.564, 22.16], [9.251, 8.788, 18.345], [5.658, 4.735, 20.026], [8.686, 10.07, 19.756], [5.661, 3.509, 18.316], [0.607, 7.874, 18.86], [2.101, 3.123, 23.689], [8.314, 10.369, 12.197], [3.853, 3.449, 21.872], [9.35, 7.503, 16.33], [2.104, 5.258, 19.957], [3.939, 6.064, 19.326], [6.9, 6.376, 15.4], [9.102, 0.683, 23.627], [3.854, 8.698, 21.874], [0.352, 0.717, 21.675], [7.7, 2.614, 18.839], [3.002, 8.609, 13.989], [7.352, 5.976, 21.679], [1.611, 1.205, 16.032], [9.338, 3.627, 18.167], [9.103, 3.126, 23.686], [5.601, 5.936, 23.631], [3.877, 2.236, 17.741], [7.353, 1.98, 23.256], [0.288, 6.075, 19.65], [7.352, 8.698, 21.872], [2.102, 0.681, 23.625], [3.852, 1.976, 23.257], [7.126, 6.24, 19.618], [3.895, 10.045, 17.946], [9.261, 4.652, 19.973], [2.834, 3.446, 15.155], [10.311, 6.001, 16.182], [5.542, 7.29, 19.466], [0.194, 10.152, 17.801], [4.957, 8.665, 15.76], [7.392, 4.926, 16.154], [6.492, 0.691, 17.299], [4.014, 5.812, 14.967], [10.05, 10.004, 14.607], [7.579, 7.898, 15.82], [1.327, 6.353, 15.5], [6.41, 2.516, 11.856], [0.23, 1.278, 17.19], [0.413, 2.545, 18.355], [0.277, 0.472, 12.177], [5.077, 10.184, 16.672], [3.09, 7.339, 17.907], [9.138, 4.655, 15.92], [1.943, 9.014, 16.22], [8.443, 10.295, 13.926], [7.448, 1.698, 16.136], [3.245, 2.02, 16.076]]}, "structure_after_r2SCAN": {"cell_angstrom": [10.5, 10.5, 29.0], "elements": "O O O O O O Si O O O O Si O Si O O O O O O Si Si O O O Si O O Si Si O O Si O O O Si Si O O O Si O Si O Si O O O O O Si Si Si O O Si Si O Si O Si O Si O O O Si O O O Si O Hf Hf O O Hf O Hf Hf O O Hf O O Hf O O O O O Hf Hf Hf O O O O O O Hf O Hf O O O Hf O Hf O Hf Hf Hf O O Hf O O O O O O Hf O O O O O O O O Hf O O O Hf Hf O O Hf Hf O O O Ge O O O Al O O O Ge O O Al O O Al O O O Al Ge Ge", "tags": "0111001010010010101010111001010000101100101101000110011100100100110111011222112211222222211111112221222212221112211111212111122211211221212221111111111111111111111111", "positions_angstrom": [[5.513, 0.102, 5.623], [9.681, 0.725, 9.965], [-0.027, 6.486, 12.203], [6.255, 6.925, 10.339], [1.048, 9.253, 6.386], [4.401, 6.578, 8.511], [4.318, 3.302, 9.692], [0.268, 1.223, 5.581], [7.201, 1.552, 14.528], [9.171, 1.807, 7.568], [7.974, 6.078, 5.453], [5.546, 4.012, 12.172], [6.774, 4.021, 6.432], [9.333, 6.546, 8.195], [9.846, 8.83, 10.974], [2.059, 8.61, 8.7], [2.326, 10.185, 10.8], [5.366, 3.629, 8.513], [9.337, 6.574, 9.807], [2.837, 3.448, 9.073], [5.166, 7.655, 9.425], [8.251, 4.642, 6.232], [4.601, 4.362, 10.891], [8.069, 7.334, 12.122], [4.602, 4.075, 13.484], [6.03, 10.327, 8.637], [4.247, 4.987, 6.469], [6.427, 0.347, 10.118], [10.263, 1.562, 8.72], [2.572, 8.691, 10.232], [8.074, 7.434, 7.64], [4.642, 2.486, 6.214], [9.298, 1.867, 5.948], [9.106, 3.44, 5.51], [7.112, 9.372, 14.427], [2.879, 0.58, 6.122], [5.629, 1.203, 11.276], [1.479, 6.067, 11.751], [4.71, 0.629, 8.096], [7.489, 8.835, 5.527], [2.519, 0.997, 13.248], [4.408, 0.924, 6.506], [2.025, 7.451, 11.111], [1.871, 0.882, 11.788], [7.22, 0.104, 7.583], [3.369, 4.931, 14.113], [5.75, 8.758, 8.4], [9.016, 5.047, 7.621], [2.831, 7.26, 6.566], [1.712, 2.343, 11.162], [5.201, 0.185, 12.443], [1.318, 0.357, 6.502], [1.547, 7.996, 7.292], [1.515, 3.466, 10.013], [2.335, 5.428, 12.952], [1.348, 4.944, 10.602], [7.268, 7.373, 6.207], [4.265, 6.544, 6.889], [5.49, 7.605, 12.773], [5.257, 3.793, 6.901], [1.049, 0.831, 8.039], [6.572, 6.773, 11.924], [5.643, 7.14, 6.247], [7.098, 10.354, 5.971], [4.386, 1.848, 10.432], [4.171, 8.515, 10.356], [0.276, 7.023, 7.575], [9.594, 10.386, 11.339], [6.635, 5.199, 12.321], [0.204, 3.046, 9.199], [8.124, 0.929, 5.31], [9.426, 7.295, 11.258], [6.286, 3.749, 16.244], [-0.035, 2.6, 23.212], [-0.034, 7.855, 23.21], [5.218, 3.754, 23.633], [4.009, 5.429, 17.801], [2.833, 7.735, 15.735], [8.72, 9.005, 23.635], [8.717, 10.44, 22.106], [1.707, 9.645, 18.129], [7.234, 9.15, 17.313], [1.711, 9.003, 23.636], [6.965, 7.857, 23.215], [6.965, 1.351, 21.625], [3.465, 1.351, 21.623], [1.716, 5.189, 22.113], [5.216, 9.004, 23.642], [8.716, 6.563, 23.583], [5.08, 2.69, 19.744], [4.11, 1.294, 15.478], [1.939, 10.665, 19.893], [4.837, 9.203, 13.658], [1.252, 10.517, 14.484], [6.768, 1.401, 19.563], [-0.192, 5.814, 17.774], [6.969, 4.077, 21.818], [3.466, 6.602, 21.628], [-0.031, 6.594, 21.63], [5.194, 10.69, 19.97], [-0.033, 4.068, 21.821], [3.465, 7.853, 23.214], [5.213, 1.313, 23.58], [1.715, 10.438, 22.105], [6.956, 5.596, 17.872], [-0.034, 9.318, 21.812], [1.719, 6.561, 23.584], [5.217, 5.194, 22.109], [8.744, 2.382, 16.665], [3.587, 1.322, 19.479], [8.527, 7.781, 19.532], [5.215, 10.442, 22.111], [8.72, 5.192, 22.112], [8.952, 9.36, 18.366], [5.3, 5.306, 19.983], [8.352, 10.637, 19.745], [5.314, 4.051, 18.288], [0.286, 8.427, 18.841], [1.714, 3.75, 23.641], [8.318, 10.686, 12.233], [3.466, 4.076, 21.824], [9.147, 7.942, 16.229], [1.742, 5.821, 19.943], [3.584, 6.608, 19.28], [6.668, 6.823, 15.35], [8.715, 1.31, 23.579], [3.467, 9.325, 21.826], [-0.035, 1.344, 21.627], [7.373, 3.14, 18.799], [2.831, 8.869, 13.946], [6.965, 6.603, 21.631], [1.349, 1.665, 15.926], [9.034, 4.11, 18.12], [8.716, 3.752, 23.638], [5.214, 6.562, 23.583], [3.522, 2.756, 17.754], [6.966, 2.607, 23.208], [-0.074, 6.63, 19.602], [6.965, 9.325, 21.824], [1.714, 1.308, 23.577], [3.465, 2.603, 23.209], [6.784, 6.783, 19.545], [3.556, 10.576, 17.88], [8.898, 5.207, 19.912], [2.653, 3.904, 15.163], [10.048, 6.413, 16.134], [5.21, 7.828, 19.357], [-0.112, 10.669, 17.707], [4.726, 9.09, 15.75], [7.086, 5.361, 16.111], [6.183, 1.14, 17.306], [3.842, 6.243, 14.912], [9.794, 10.613, 14.719], [7.399, 8.313, 15.784], [1.075, 6.705, 15.437], [6.285, 2.573, 11.92], [-0.107, 1.761, 17.005], [0.105, 3.023, 18.195], [0.391, 0.309, 12.284], [4.776, 10.63, 16.625], [2.74, 7.854, 17.87], [8.844, 5.077, 15.94], [1.671, 9.446, 16.11], [8.208, 10.731, 13.961], [7.088, 2.146, 16.104], [2.98, 2.47, 16.075]]}, "run_times": ["melt and quench of 2 cells with the learned potential PET-MAD, 64 runs (166 atoms): 2,075 to 5,449 s each on 4 vCPUs (AMD EPYC, Intel Xeon).", "r²SCAN relaxation, 128 runs (166 atoms): 101 to 726 s each on 16 vCPUs (AMD EPYC, Intel Xeon).", "HSE06 single point, 4 runs (166 atoms): 355 to 490 s each on 16 vCPUs (AMD EPYC)."]}